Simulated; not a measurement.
{"formula": "C6H5Cl3KNO5Ru", "space_group": "P-1", "property": "Bader charges", "method": {"name": "r²SCAN+rVV10, with Bader's analysis of the density", "program": "our DFT code", "known_error": "In our tests on over 100 crystals, our DFT code's and VASP's mean charges of an element differed by 0.01 e in the median, and by about 0.3 e at most, in perchlorates, where our DFT code's match a calculation with all the electrons."}, "notes": ["Sites are numbered by element in the order of the structure's list, and are given only where an element's atoms differ by 0.05 e or more.", "A Bader charge is not an oxidation state: in a salt it's usually smaller, and in an alloy it also counts how the atoms share the space.", "Our own script averages the atoms' charges, and gives any maximum of the density on a bond between two like atoms of a non-metal or metalloid to those atoms.", "The remaining notes are on the crystal's structure and ground state.", "The gap in r²SCAN+rVV10 is typically 20 to 30% too narrow, by our tests."], "values": {"mean_charges_e": {"K": 0.87, "Ru": 1.54, "C": 0.52, "O": -1.0, "N": 0.2, "H": 0.21, "Cl": -0.58}, "charges_of_unlike_sites_e": {"C1": 0.71, "C2": 0.05, "C3": 0.79, "C4": 0.5, "C5": 0.51, "C6": 0.56, "O1": -1.18, "O2": -1.17, "O3": -1.18, "O4": -1.11, "O5": -0.38, "H1": 0.13, "H2": 0.6, "H3": 0.16, "H4": 0.09, "H5": 0.05}, "mean_basin_volumes_Å3": {"K": 19.4, "Ru": 12.1, "C": 8.9, "O": 15.2, "N": 11.8, "H": 5.2, "Cl": 31.3}}, "structure": {"cell": {"a": 6.54, "b": 9.567, "c": 10.748, "alpha": 71.52, "beta": 85.38, "gamma": 73.79}, "sites": [["K", "2i", 0.2029, 0.1098, 0.0125], ["Ru", "2i", 0.3242, 0.6721, 0.1906], ["C", "2i", 0.0063, 0.8575, 0.3026], ["C", "2i", 0.0162, 0.2933, 0.4693], ["C", "2i", 0.0781, 0.7172, 0.4066], ["C", "2i", 0.1365, 0.0224, 0.6695], ["C", "2i", 0.1622, 0.1685, 0.4512], ["C", "2i", 0.2753, 0.1604, 0.3256], ["O", "2i", 0.0833, 0.861, 0.1838], ["O", "2i", 0.1335, 0.2177, 0.2174], ["O", "2i", 0.2178, 0.0357, 0.5481], ["O", "2i", 0.2216, 0.6081, 0.3811], ["O", "2i", 0.3368, 0.6042, 0.7592], ["N", "2i", 0.4709, 0.4925, 0.7869], ["H", "2i", 0.0247, 0.6009, 0.6111], ["H", "2i", 0.109, 0.3287, 0.1841], ["H", "2i", 0.1964, 0.9099, 0.7384], ["H", "2i", 0.3555, 0.0408, 0.3356], ["H", "2i", 0.3976, 0.2228, 0.3092], ["Cl", "2i", 0.069, 0.568, 0.1293], ["Cl", "2i", 0.3841, 0.7886, 0.9666], ["Cl", "2i", 0.4625, 0.1969, 0.7464]], "relaxed_in": "r²SCAN+rVV10", "starting_structure": "a measured one from the Crystallography Open Database"}, "ground_state": {"method": "r²SCAN+rVV10", "program": "our DFT code", "energy_above_hull_meV_per_atom": 276, "magnetic_order": "none"}, "notes_on_the_results": {"notes": ["The basins leave out 4% of the cell, where the density is under 0.001 electrons per bohr³."]}, "run_times": {"this_property": ["Our DFT code, r²SCAN+rVV10 single point with Bader charges (44 atoms, 72 k-points): 44 s on 16 vCPUs (AMD EPYC)."]}}